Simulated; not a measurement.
{"formula": "YbPtIn2", "space_group": "Cmcm", "property": "relaxed structure and formation energy", "method": {"name": "r²SCAN", "program": "dft", "known_error": "On alloys and other crystals with few anions or none in our tests, it missed measured formation enthalpies by 0.05 eV per atom and volumes by 1.5% on average."}, "notes": ["A learned potential took the relaxation's first steps, and DFT finished it. No distortion of lower symmetry was looked for, except any that an order of spins or orbitals brings, so the crystal may be unstable against one.", "The hull is built from a list of measured and predicted phases of these elements, in the same method. Most of those were relaxed by a learned potential and then loosely by DFT, which in a few left the potential's cell as it was.", "In our tests the cohesive energies of 22 transition metals missed by 0.4 eV per atom on average, and a compound carries its elements' errors in proportion.", "The states at the Fermi level are averaged over about 0.1 eV.", "The formation energy is relative to fcc Yb, fcc Pt and tetragonal In.", "Our list of phases has no other structure of this formula, so none was compared.", "r²SCAN binds trivalent Yb too weakly, by about 0.6 eV for each Yb atom beyond its usual error, and divalent YbCl₂ by 0.4, in our tests against measurement. It also puts Yb's filled 4f levels too high, which narrows the gap of a compound of divalent Yb or closes it."], "structure": {"cell": {"a": 4.386, "b": 10.348, "c": 7.849}, "sites": [["Yb", "4c", 0, 0.0685, 0.25], ["Pt", "4c", 0, 0.7816, 0.25], ["In", "8f", 0, 0.3582, 0.0513]], "relaxed_in": "r²SCAN", "before_relaxation": {"source": "a calculated one from the Materials Project", "space_group": "Cmcm", "cell": {"a": 4.404, "b": 10.299, "c": 8.088}, "sites": [["Yb", "4c", 0, 0.0684, 0.25], ["Pt", "4c", 0, 0.781, 0.25], ["In", "8f", 0, 0.3574, 0.0511]]}}, "values": {"formation_energy_eV_per_atom": -0.843, "energy_above_hull_meV_per_atom": 0, "cohesive_energy_eV_per_atom": 3.97, "band_gap_eV": 0.0, "states_at_fermi_level_per_eV_per_atom": 0.75, "unenhanced_sommerfeld_coefficient_mJ_per_K2_per_mol_of_atoms": 1.78, "density_g_per_cm3": 11.15, "volume_Å3_per_atom": 22.26, "magnetic_order": "none", "formation_energy_with_spin_orbit_eV_per_atom": -0.839, "band_gap_with_spin_orbit_eV": 0.0, "states_at_fermi_level_with_spin_orbit_per_eV_per_atom": null, "dimensions_of_bonding": 3, "is_polar": false, "nearest_neighbours_Å": {"Pt–In": 2.77, "Yb–Pt": 2.97}, "neighbours": {"Yb": "3 Pt (1 at 2.97 and 2 at 3.11 Å) and 10 In (4 at 3.31, 2 at 3.38 and 4 at 3.46 Å)", "Pt": "6 In (2 at 2.77 and 4 at 2.80 Å) and 3 Yb (1 at 2.97 and 2 at 3.11 Å)", "In": "3 Pt (1 at 2.77 and 2 at 2.80 Å), 4 In (1 at 3.04, 1 at 3.12 and 2 at 3.24 Å) and 5 Yb (2 at 3.31, 1 at 3.38 and 2 at 3.46 Å)"}, "lowest_mixture_of_other_formulas": [{"formula": "YbPtIn", "space_group": "P-62m", "share_of_atoms": 0.562, "formation_energy_eV_per_atom": -1.033, "structure_is_from": "the Materials Project"}, {"formula": "Yb2PtIn8", "space_group": "P4/mmm", "share_of_atoms": 0.229, "formation_energy_eV_per_atom": -0.524, "structure_is_by_analogy": true}, {"formula": "YbPt2In7", "space_group": "I4/mmm", "share_of_atoms": 0.208, "formation_energy_eV_per_atom": -0.568, "structure_is_by_analogy": true}], "energy_above_that_mixture_meV_per_atom": -24}, "notes_on_the_results": {"notes": ["The values with spin–orbit coupling rest on a further run, with no atom moved. All the others leave it out. The states vary steeply with energy near the Fermi level, so their average can be far from the density at that level itself.", "The relaxed crystal is itself among the listed phases, one from the Materials Project, and the Materials Project or the COD lists a sample in its space group.", "No lower state came from starting with parallel or opposed spins."]}, "run_times": {"relaxation_and_ground_state": ["r²SCAN single point, 8 runs (8 atoms): from 22 s (256 k-points, light settings) to 5.4 min (240 k-points, spin-polarised, light settings) on 4 vCPUs (AMD EPYC), summing to 13 min.", "r²SCAN single point, 4 runs (16 atoms, spin-polarised, light settings): from 44 s (120 k-points) to 72 s (128 k-points) on 16 vCPUs (AMD EPYC), summing to 3.8 min.", "r²SCAN relaxation (8 atoms, 240 k-points, 7 steps): 52 s on 16 vCPUs (AMD EPYC).", "r²SCAN single point with band energies (8 atoms, 240 k-points, bands at 244 k-points): 17 s on 16 vCPUs (AMD EPYC).", "r²SCAN single point with density of states (8 atoms, 108 k-points, 864-point k-mesh for the density of states): 32 s on 4 vCPUs (AMD EPYC).", "r²SCAN+SOC single point with density of states (8 atoms, 108 k-points, 864-point k-mesh for the density of states): 2.2 min on 16 vCPUs (AMD EPYC).", "Together these used 2.8 vCPU-hours."]}}